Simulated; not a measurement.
{"formula": "BaO3", "space_group": "Aea2", "property": "band gap under pressure", "method": {"name": "r²SCAN, from cells of slightly less and more volume with the shape and atoms relaxed, at 0 K", "program": "dft", "known_error": "In our tests of r²SCAN on nine mostly stiff crystals without moments, the gap's dE/d ln V was on average 1.0 eV from the measured one and its dE/dP 7 meV per GPa, though a soft crystal's error per GPa can be many times that."}, "notes": ["The remaining notes are on the crystal's structure and ground state.", "The gap in r²SCAN is typically 20 to 30% too narrow, by our tests."], "structure": {"cell": {"a": 5.863, "b": 7.225, "c": 6.33}, "sites": [["Ba", "4a", 0, 0, 0], ["O", "4a", 0, 0, 0.4721], ["O", "8b", 0.093, 0.1436, 0.6061]], "relaxed_in": "r²SCAN", "starting_structure": "a calculated one from the Open Quantum Materials Database"}, "values": {"gap_slope_with_pressure_meV_per_GPa": 78.7, "gap_slope_with_log_volume_eV": -3.86, "least_direct_gap_slope_with_log_volume_eV": -3.86, "hydrostatic_bulk_modulus_GPa": 49.1}, "ground_state": {"method": "r²SCAN", "program": "dft", "energy_above_hull_meV_per_atom": 103, "band_gap_eV": 2.99, "magnetic_order": "none"}, "notes_on_the_results": {"notes": ["With 2% less and more volume (steps of 0.02 in ln V), and the shape and atoms relaxed, the pressure changes by +1.04 and −0.93 GPa, which is a bulk modulus of 49.1 GPa. Each 1% of volume changes a by 0.59%, b by −0.07% and c by 0.48%.", "The r²SCAN gap changes by +78 meV when squeezed and by −76 meV when stretched, so dE/d ln V is −3.86 eV and dE/dP is 78.7 meV per GPa.", "The gap stays direct, so the least direct gap has nearly the same slope."]}, "run_times": {"this_property": ["r²SCAN relaxation in a fixed cell, 8 runs (8 atoms, 288 k-points): from 8 s (3 steps) to 11 s (4 steps) on 16 vCPUs (AMD EPYC), summing to 77 s.", "r²SCAN single point with band energies, 3 runs (8 atoms, 72 k-points): from 11 s to 14 s (both of those: bands at 45 k-points) on 4 vCPUs (AMD EPYC), summing to 36 s.", "Together these used 23 vCPU-minutes."]}}